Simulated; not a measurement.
{"formula": "YZr2Cu", "space_group": "P4mm", "property": "orbital make-up of the electronic states", "method": {"name": "r²SCAN, with Löwdin's projections of the states", "program": "our DFT code", "known_error": "In our tests on 61 crystals, our DFT code and VASP agreed within 0.05 eV on a centre and 1 point on a share nine times in ten, but another choice of orbitals often changes a share by 10 to 60% of itself, and typically moves a centre by 0.1 eV, or by 0.3 for an early metal's d and 0.7 for a metal's p."}, "notes": ["Our DFT code projects the states on free atoms' orbitals, made orthogonal by Löwdin's method, and our own script averages over energy, so counts and shares are approximate.", "A shell's centre is the mean energy of the middle 80% of its filled states, over all its element's atoms, and its marks are the means around their 10% and 90% points. Its count includes its share of the bonds, so a formally empty shell has one too.", "Energies are from the Fermi level, and states are counted down to −12 eV, or −17 for Y 4d and Zr 4d. A shell may have gaps between its marks, so its centre is a mean and needn't be a level. Weight in a distant band can pull a mark far out, and the centre too.", "Densities of states are of both spins, and are converged to about 5%, except beside narrow peaks and in dips. Those at the Fermi level are averaged over about 0.1 eV, so beside a steep edge they take in its tail.", "The rest of the states lies in shells that aren't named, such as most elements' outer s, or in no orbital, as between the atoms. Most metals' empty p shells aren't projected on, so their neighbours' counts and shares take in part of that weight.", "The d shell of Y is wide enough to take in part of the neighbours' states, so its weight in the filled states and at the Fermi level can be too high."], "values": {"filled_shells": {"Y 4d": {"electrons_per_atom": 2.2, "centre_eV": -1.53, "lower_mark_eV": -3.8, "upper_mark_eV": -0.2}, "Zr 4d": {"electrons_per_atom": 3.1, "centre_eV": -1.5, "lower_mark_eV": -3.5, "upper_mark_eV": -0.4}, "Cu 3d": {"electrons_per_atom": 9.7, "centre_eV": -3.44, "lower_mark_eV": -3.9, "upper_mark_eV": -2.7}}, "states_at_the_fermi_level_per_eV_per_atom": 0.97, "mean_states_per_eV_per_atom_in_ranges_from_the_fermi_level": {"−1.5 to 0 eV": 0.97, "−0.3 to 0 eV": 0.72, "0 to 0.3 eV": 1.14, "0 to 1.5 eV": 1.15}, "shares_at_the_fermi_level_percent": {"Zr 4d": 46, "Y 4d": 34, "Cu 3d": 2, "the rest": 17}, "states_at_the_fermi_level_per_eV_per_atom_of_its_element": {"Y 4d": 1.32, "Zr 4d": 0.9, "Cu 3d": 0.091}}, "structure": {"cell": {"a": 3.293, "c": 8.246}, "sites": [["Y", "1a", 0, 0, 0], ["Zr", "1a", 0, 0, 0.4227], ["Zr", "1b", 0.5, 0.5, 0.6761], ["Cu", "1b", 0.5, 0.5, 0.2372]], "relaxed_in": "r²SCAN", "starting_structure": "a calculated one from the Alexandria database"}, "ground_state": {"method": "r²SCAN", "program": "our DFT code", "energy_above_hull_meV_per_atom": 73, "magnetic_order": "none"}, "notes_on_the_results": {"notes": ["Within 1.5 eV of the Fermi level the density of states, per eV and atom and averaged over about 0.1 eV, is highest (1.81) at the upper end of that range. Within 1.5 eV of the Fermi level it is lowest (0.69) at −0.25 eV."]}, "run_times": {"this_property": ["Our DFT code, r²SCAN single point with density of states (4 atoms, 605 k-points, 3,200-point k-mesh for the density of states): 36 s on 4 vCPUs (AMD EPYC)."]}}